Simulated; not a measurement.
{"formula": "HoAgS2", "space_group": "P4_32_12", "property": "refractive index and optical absorption", "method": {"name": "r²SCAN by independent particles, moved to HSE06's gap, without excitons, local fields, phonons or spin–orbit coupling", "program": "our DFT code", "known_error": "We have no test with 4f electrons held in the core, and in our tests on 54 other crystals with direct gaps over 1.2 eV, it missed the refractive index measured below the gap by 3% on average."}, "notes": ["The 4f electrons of Ho are held in the core, so every transition from or to them is missing, and the real crystal can absorb light below these onsets.", "The onsets share the error of HSE06's gap. In our tests on 80 compounds of Cu or Ag, HSE06 missed the measured gap by 0.35 eV on average, and was usually too narrow.", "The remaining notes are on the crystal's structure and ground state.", "Ho is calculated as trivalent, with its 4f electrons held in the core, so their moment and levels are left out. Its PAW file is pslibrary's, regenerated with an added f projector that was set by agreement with VASP.", "r²SCAN puts Cu's and Ag's filled d levels too high, so such a compound's gap is typically 0.6 to 1.1 eV too narrow, and can close."], "structure": {"cell": {"a": 7.6, "c": 12.378}, "sites": [["Ag", "8b", 0.0165, 0.2612, 0.3137], ["Ho", "8b", 0.001, 0.2502, 0.872], ["S", "8b", 0.0187, 0.2312, 0.6508], ["S", "8b", 0.0226, 0.2722, 0.0926]], "relaxed_in": "r²SCAN", "starting_structure": "a calculated one from the Materials Project"}, "values": {"refractive_index_at_long_wavelengths": 2.52, "electronic_permittivity": 6.33, "refractive_index_at_589_nm": 2.68, "refractive_index_at_589_nm_by_polarisation": {"across c": 2.71, "along c": 2.64}, "birefringence_at_long_wavelengths": 0.053, "birefringence_at_589_nm": 0.067, "abbe_number": null, "onset_of_direct_absorption_at_1_per_μm_eV": 2.93, "onset_above_band_gap_eV": 0.31, "onset_of_direct_absorption_at_10_per_μm_eV": 3.49, "direct_absorption_at_589_nm_per_μm": 0, "efficiency_of_an_ideal_solar_cell_0.5_μm_thick_by_direct_absorption_percent": 5.4}, "ground_state": {"method": "r²SCAN", "program": "our DFT code", "energy_above_hull_meV_per_atom": 0, "magnetic_order_without_4f_moments": "none"}, "notes_on_the_results": {"notes": ["Every transition is moved up by 0.59 eV, which makes the least direct gap 2.64 eV, as in HSE06. That is also its band gap, to within 0.02 eV.", "The transition across r²SCAN's least direct gap, at Γ, is weak: its Kane energy 2|p|²/m is 0.04 eV, as a mean over polarisations (0.06 across c and 0.00 along c). That is summed over the 3 transitions within about 0.03 eV of the lowest. The first transition at that point whose mean Kane energy is 1 eV or more lies 0.78 eV higher.", "The polarisations' onsets lie close together: their spread, from where one reaches 1 per μm to where all do, is 0.01 eV.", "Up to 10 eV, the mean ε₂, smoothed by 0.1 eV, has peaks of 9.9 at 4.7 eV and 8.0 at 6.6 eV.", "The mean index rises by 0.1528 from 656 to 486 nm, for an Abbe number of 11.0, which doesn't count, since the crystal absorbs at or near those wavelengths.", "Sunlight (AM1.5G) offers 4.8 mA/cm² above the band gap of 2.62 eV, of which a film 500 nm thick on a mirror, with no reflection at its front, absorbs 2.5. With only the radiative loss of a perfect absorber with that gap, a film's efficiency would be 5.4%.", "The remaining notes are on the crystal's structure and ground state.", "The crystal's relaxation began in space group P2_1 with 32 atoms in the primitive cell, and ended within 0.03 Å of the higher symmetry of space group P4_32_12."]}, "run_times": {"this_property": ["Our DFT code, HSE06 single point with band energies (32 atoms, 18 k-points, bands at 6 k-points): 10 min on 32 vCPUs (AMD EPYC).", "Our DFT code, r²SCAN single point with independent-particle optics (32 atoms, 24 k-points, 12-point k-mesh for the optics, 341 bands, k·p interpolation between the k-points): 90 s on 16 vCPUs (AMD EPYC).", "Our DFT code, r²SCAN single point with independent-particle optics (32 atoms, 24 k-points, 1 k-point for the optics, 93 empty bands): 39 s on 16 vCPUs (AMD EPYC).", "Together these used 5.9 vCPU-hours."]}}